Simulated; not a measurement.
{"formula": "HfAgZn", "space_group": "P4/nmm", "property": "optical response and colour of a metal", "method": {"name": "r²SCAN", "program": "dft", "known_error": "In our tests on 21 metals, its reflectance near 633 nm missed the measured one by 4 percentage points in the median, but by 19 to 28 in copper, TiN and AuAl₂, and in an earlier test by 38 in VN."}, "notes": ["The spectrum is that of independent particles, without local fields or spin–orbit coupling. The free electrons' damping isn't calculated, but taken as 0.1 eV. The transitions between bands are smeared by 0.1 eV, and their lifetimes, which would smooth peaks and dips, are left out.", "A reflectance is a flat surface's at normal incidence, and the colour is that of its mirror reflection in daylight. They and ε are means over polarisations. The film is free-standing and has that mean ε, and the sunlight is AM1.5G. The sphere is far smaller than the wavelength, and a value for a range is a mean over photon energy. The dip is the lowest clear local minimum from 390 to 750 nm, and its place is only rough.", "r²SCAN puts the filled d bands of Ag too high, so any transitions from them begin too low, in a true metal by some tenths of an eV.", "The lowest plasmon is taken as the first energy at which ε₁ rises through zero with an ε₂ under 2, or under 5 if that zero is sharp. The strongest peak of energy loss can lie far higher. Over 8 eV ε₁ often grazes zero, so the plasmon can be many eV wide, and another zero could have counted. Its energy hasn't been tested against measurement."], "values": {"unscreened_plasma_energy_of_free_electrons_eV": 4.57, "least_unscreened_plasma_energy_over_polarisations_eV": 4.47, "polarisation_of_plasmon_and_onset": "none, as they are those of the mean ε", "lowest_plasmon_eV": 13.18, "interband_onset_eV": null, "reflectance_percent": {"450 nm": 63, "550 nm": 60, "633 nm": 56, "650 nm": 57}, "permittivity_at_633_nm": {"ε1": -0.87, "ε2": 22}, "dip_in_reflectance": {"wavelength_nm": 610, "reflectance_percent": 56}, "interband_ε2": {"0.5 eV": 29, "0.75 eV": 31, "1 eV": 39, "1.25 eV": 39, "1.5 eV": 30, "2 eV": 22, "3 eV": 12, "5 eV": 9.9}, "plasmonic_quality_−ε1/ε2_at_633_nm": 0.04, "colour_CIELAB": {"L*": 81, "a*": -2, "b*": -4, "C*": 4}, "sunlight_absorbed_by_an_opaque_piece_percent": 38, "daylight_through_a_10_nm_film_percent": 18, "width_of_hyperbolic_range_eV": 0.0, "absorption_of_a_small_sphere_in_water_um2_per_um3": {"400 to 700 nm": 14, "700 to 1350 nm": 4.5}, "mean_interband_ε2_from_800_to_2500_nm": 35}, "structure": {"origin_choice": 2, "cell": {"a": 3.156, "c": 10.69}, "sites": [["Hf", "2c", 0.25, 0.25, 0.0992], ["Ag", "2c", 0.25, 0.25, 0.4146], ["Zn", "2c", 0.25, 0.25, 0.7228]], "relaxed_in": "r²SCAN", "starting_structure": "a calculated one from the Alexandria database"}, "ground_state": {"method": "r²SCAN", "program": "dft", "energy_above_hull_meV_per_atom": 76, "magnetic_order": "none"}, "notes_on_the_results": {"notes": ["The free electrons' plasma energy is 4.57 eV (4.6 across c and 4.5 along c). The mean ε₁ first rises through zero at 0.81 eV, but with an ε₂ of 37 that is too damped to count as a plasmon. The lowest zero that is sharp, or has little loss, is the plasmon at 13.18 eV. By axis, the lowest plasmons are: none under 8 eV (a zero at 0.76 eV is too damped) across c and 3.63 eV (a zero at 0.91 eV is too damped) along c.", "Up to 8 eV, the mean ε₂ of the transitions between bands has local peaks of 40 at 1.1 eV and 11 at 4.9 eV. It is already over 1 at 0.3 eV, the lowest energy that is looked at, so no onset is given. A clear window, in which it stays under 1 just above the plasmon, is looked for only where the plasmon lies under 5 eV.", "At 633 nm, by axis, ε is 0.88 + 23i across c and −4.4 + 21i along c. Depending on the polarisation, it reflects 55% across c and 59% along c, a contrast of 4 points.", "Between 0.5 and 5 eV, a small sphere of it in water absorbs with its most prominent peak at 3.46 eV, where its cross-section for each volume is 54 μm² per μm³ and ε is −2.6 + 4.1i for the polarisation that absorbs most. The sphere's plasmon needs ε₁ near −3.5 and a small ε₂.", "From 3.63 eV to 4.88 eV, ε₁ is negative for one polarisation and positive for another, and that is the widest of several such stretches. But to count as hyperbolic it has to be larger in size than ε₂ in both, and no such range is 0.05 eV wide. Within that stretch it comes nearest at 4.13 eV, where ε is −3.1 + 7.0i across c and 2.9 + 6.7i along c."]}, "run_times": {"this_property": ["r²SCAN single point with independent-particle optics (6 atoms, 588 k-points, 147-point k-mesh for the optics, 100 bands, k·p interpolation between the k-points): 38 s on 4 vCPUs (AMD EPYC)."]}}